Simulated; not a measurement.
{"series": "Guests put into the same voids of amorphous TaN, in which only the guest changes", "guest": "Ag", "host": "amorphous TaN", "what": "One extra Ag atom, put in turn into each cell's roomiest void and the roomiest that lies 4.5 Å or more from that, and the lowest way that was found out of the place in which it comes to rest. That can be the site of a host atom, which it has pushed away. These are single hops, often uphill or with neighbours moving too, and not a path across the film.", "method": "Plane-wave PAW DFT in our DFT code, in neutral cells at the host's own lattice, with a Gaussian smearing of 0.1 eV and no vibrational terms. r²SCAN relaxed the atoms to about 0.025 eV/Å, and ran climbing-image elastic bands to 0.06, at the one k-point (¼, ¼, ¼) and without the program's default test that a top has only one unstable direction. Its energies are single points with a search for lower electronic states, on a shifted 2×2×2 mesh, with a smooth cutoff centred on 510 eV, and are extrapolated to no smearing. PBEsol and RPBE have the same structures, scaled to the host's volume in that functional, with no relaxation or search of their own, so a very low barrier can come out negative. They start from r²SCAN's state, or for a foreign guest from V to Ni afresh, with a moment on it.", "search": "The learned potential PET-MAD-S 1.6 let the guest fall, up to six times, to any lower state that it found within 2 Å or behind a barrier under 0.3 eV. It then pulled it in up to 16 directions until it rested in a well 2 Å or more away, and relaxed up to six of those paths. r²SCAN ran up to four of the lowest. From r²SCAN's start, another learned potential then made bands to up to 32 points around the guest, and r²SCAN ran up to three of the lowest. Where r²SCAN met a lower start, both searches proposed again from there, for up to six rounds in all. r²SCAN's lowest band from the last start that moves the guest 1.8 Å or more is given, with any that ends in a well preferred. In 2 of the voids a like guest's result pointed to a much lower path or site, so its path, or its whole structure with this guest in its place, was tried too, with more rounds from any lower start. ", "definitions": "The solution energy is the cell's with the guest, less the host's and that of an atom of the guest's element. Where the host relaxed to a lower state once the guest was taken out, that state is the reference (host_settled_by_eV). The barrier is the path's top over its start, and the top over the element is the sum of those two. Any settling of the glass along the path counts in its top and end. Where the guest's resting place includes the chief moves of a still lower state, which the same cell reached once a guest was taken out in another run, that one is the reference (host_settled_in_another_run_by_eV). An element's reference is its crystal, relaxed in each functional: face-centred cubic Ag. A rate is (kT/h) exp(−barrier/kT), with that prefactor assumed, for a guest that is already at the start. It ignores the hop back, and so is no rate of diffusion. Neighbours lie within 0.45 Å of the sum of the two covalent radii. Charges and volumes are Bader's, and are null where the program warned of unstable basins at or beside the guest, and for Be, whose charges proved erratic. Moments are Hirshfeld's, and in a host that is otherwise no magnet a small one on the cell alone may be an artefact. atoms_near lists those within 3.6 Å of the guest, by their x, y and z from it in Å. band is at the one k-point, and gives each image's distance of the guest from its start in Å, and its energy in eV. Of the other bands, an unfinished one was usually stopped as too high, so its top is no saddle, and one to no well ends under 0.05 eV below its top. band's_warnings are the program's own codes. estimated_change_at_a_relaxed_volume_eV comes from the pressures and the bulk modulus, and isn't included in any value.", "lab_check": "This missed its check. It rests on three loose measurements of Cu's activation energy, with a mark of 25% on average. The last probably includes the energy of solution, and our mean top over the element is 58% under it. We found no value that we could use for amorphous Ta–N, Ta–Si–N, Ti–Si–N, W–N or a carbide. In 32 scored cases in metallic glasses the same barrier was on average 53% off, and too low in all. So these single hops' barriers and rates shouldn't be taken for those of long-range diffusion. No solution energy was checked.", "known_errors": "Sites differ, so in nitrides and carbides a case's mean solution energy has a standard error of about 0.24 eV (34% of its typical size), and its mean barrier one of 0.23 eV (18%). In other hosts those are 0.16 eV (26%) and 0.18 eV (16%). A missed path leaves a barrier too high, and a missed site leaves a solution energy too high and usually its barrier too low. A settling of the glass that no run exposed counts as binding, and leaves a solution energy too low. The later rounds of the search lowered the first round's top by over 0.1 eV in 161 of 791 voids. In 5% of hops the motion across the top is chiefly the host's, so the barrier of the guest's own step may differ. In 15 cases, a search twice as hard from another seed moved 90 solution energies by a mean of 0.24 eV (31% of their mean size): 22 down and 14 up by over 0.1 eV, and at worst by 2.0. It moved 88 barriers by a mean of 0.29 eV (22% of their mean size): 22 down and 24 up by over 0.1 eV, and at worst by 2.5. It moved those 15 cases' mean barriers by a mean of 0.16 eV (12% of their mean size). Going from the one k-point to the mesh moved 1309 barriers of voids and vacancies by a mean of 0.05 eV (5% of their mean size), and a 3×3×3 mesh then moved 16 voids' barriers by a mean of 0.02 eV (1% of their mean size). VASP's r²SCAN, on the same structures, differed from 23 barriers by a mean of 0.005 eV (0.5% of their mean size). The test of a top's order left 13 voids' barriers unchanged, 12 of them in metallic glasses. Three more, in trial cells of nitrides, gave no comparison, as the repeat found a lower start. No larger cell was tried.", "the_host": {"cells": "3 periodic cells with no surface, chosen from four or five for a low energy and no strong Bragg peak, though so small a cell can be partly ordered or demixed. Learned potentials quenched them from the melt (NEP89, under 1 GPa, at about 600 K/ps; PET-MAD-S 1.6 at about 300 K/ps), with springs to keep hot anions from pairing. The learned PET-MAD-S 1.6 annealed each briefly and kept whichever of 430 or more local disturbances, swaps of unlike atoms among them, lowered it, and r²SCAN relaxed it to about zero stress. Such a glass can still settle further, and a deposited film can be more porous, less pure or crystalline.", "atoms_in_a_cell": {"N": 56, "Ta": 56}, "in_r²SCAN_without_spin": {"density_g_cm3": 13.41, "one_cell's_rough_bulk_modulus_GPa": 250, "states_at_the_Fermi_level_per_eV_and_atom": 0.26, "mean_Bader_charges_e": {"N": -1.7, "Ta": 1.7}}}, "over_the_voids": {"solution_energy_eV": {"count": 6, "mean": {"r²SCAN": 1.61, "PBEsol": 1.37, "RPBE": 1.69}, "r²SCAN's_standard_error": 0.19, "methods'_agreement_beyond_0.05_eV": {"on_each_member's_sign": {"agree": 6, "disagree": 0}, "on_each_pair's_order": {"agree": 13, "disagree": 1, "too_close_to_tell": 1}}}, "barrier_eV": {"count": 6, "mean": {"r²SCAN": 3.24, "PBEsol": 3.14, "RPBE": 2.93}, "r²SCAN's_range": [1.17], "r²SCAN's_standard_error": 0.61, "methods'_agreement_beyond_0.05_eV": {"on_each_member's_sign": {"agree": 6, "disagree": 0}, "on_each_pair's_order": {"agree": 15, "disagree": 0}}}, "top_over_the_element_eV": {"count": 6, "mean": {"r²SCAN": 4.85, "PBEsol": 4.51, "RPBE": 4.62}, "r²SCAN's_range": [3.31], "r²SCAN's_standard_error": 0.53, "methods'_agreement_beyond_0.05_eV": {"on_each_member's_sign": {"agree": 6, "disagree": 0}, "on_each_pair's_order": {"agree": 14, "disagree": 1}}}}, "voids": [{"cell": 1, "doubts": ["Some of these results are doubtful; see the notes after them."], "solution_energy_eV": {"r²SCAN": 1.33, "PBEsol": 1.03, "RPBE": 1.41}, "barrier_eV": {"r²SCAN": 2.83, "PBEsol": 2.74, "RPBE": 2.5}, "top_over_the_element_eV": {"r²SCAN": 4.16, "PBEsol": 3.78, "RPBE": 3.91}, "end_over_start_eV": {"r²SCAN": 2.25, "PBEsol": 2.05, "RPBE": 1.89}, "log10_of_the_hop's_rate_per_s": {"100 °C": {"r²SCAN": -25.4, "PBEsol": -24.2, "RPBE": -20.9, "spread": 4.5}, "400 °C": {"r²SCAN": -8.1, "PBEsol": -7.4, "RPBE": -5.6, "spread": 2.5}}, "host_settled_by_eV": {"r²SCAN": 0.46}, "in_r²SCAN": {"start's_distance_from_the_void_Å": 0.4, "at_the_start": {"neighbours": {"N": {"count": 1, "shortest_Å": 2.52, "mean_Å": 2.52}, "Ta": {"count": 10, "shortest_Å": 2.67, "mean_Å": 3.09}}, "charge_e": -0.26, "volume_Å³": 17.6, "moment_μB": 0.0}, "host_atoms_displaced_over_1_Å_at_the_start": {}, "rise_in_the_cell's_pressure_on_insertion_GPa": 1.07, "estimated_change_at_a_relaxed_volume_eV": {"solution_energy": -0.07, "barrier": -0.17}, "at_the_top": {"neighbours": {"N": {"count": 1, "shortest_Å": 2.33, "mean_Å": 2.33}, "Ta": {"count": 8, "shortest_Å": 2.66, "mean_Å": 3.04}}, "charge_e": -0.33, "volume_Å³": 20.1, "moment_μB": 0.0}, "moving_most_across_the_top": "Ta, 2.8 Å from the guest", "at_the_end": {"neighbours": {"N": {"count": 2, "shortest_Å": 2.4, "mean_Å": 2.49}, "Ta": {"count": 8, "shortest_Å": 2.71, "mean_Å": 3.03}}, "charge_e": -0.37, "volume_Å³": 20.3, "moment_μB": 0.0}, "jump_Å": 2.11, "neighbours_left_behind": 6, "other_atoms_that_moved_over_1_Å": ["Ta 1.7", "N 1.4"], "band": [[0.0, 0.0], [0.3, 0.28], [0.6, 1.11], [0.8, 2.35], [0.9, 2.71], [1.1, 2.49], [1.4, 2.55], [1.5, 2.84], [1.7, 2.48], [2.1, 2.25]], "other_bands'_tops_eV": ["2.97 (unfinished)", "5.07 (unfinished)", "5.34 (unfinished)"], "moved_with_spin": false, "rise_in_the_cell's_pressure_from_start_to_top_GPa": 1.61}, "notes_on_the_results": {"doubts": ["The host settled by 0.5 eV around this guest, so its cell is no longer quite the one that other guests met."]}}, {"cell": 1, "barrier_eV": {"PBEsol": 5.16, "RPBE": 5.34}, "end_over_start_eV": {"PBEsol": 1.88, "RPBE": 1.99}, "log10_of_the_hop's_rate_per_s": {"100 °C": {"r²SCAN": -61.7, "PBEsol": -56.9, "RPBE": -59.2, "spread": 4.8}, "400 °C": {"r²SCAN": -28.2, "PBEsol": -25.5, "RPBE": -26.8, "spread": 2.7}}, "host_settled_in_another_run_by_eV": {"r²SCAN": 0.23}, "in_r²SCAN": {"start's_distance_from_the_void_Å": 0.5, "at_the_start": {"neighbours": {"Ta": {"count": 11, "shortest_Å": 2.69, "mean_Å": 3.21}}, "charge_e": -0.48, "volume_Å³": 20.9, "moment_μB": 0.0, "atoms_near": "N -1.91 -1.77 0.53; Ta -0.21 2.68 0.01; N 1.75 -2.03 0.30; Ta -2.45 -1.05 -1.28; N 2.88 0.27 -0.69; Ta -0.24 -0.12 -3.01; Ta 2.17 -1.42 -1.73; Ta -1.65 -1.11 2.49; Ta 2.70 1.54 0.95; Ta 1.62 -1.53 2.43; Ta 1.96 1.82 -1.94; N -2.41 2.29 0.76; Ta 0.77 1.52 3.01; N -0.12 -2.58 2.30; Ta 0.20 -3.43 0.50; N -1.15 0.67 3.28; N -2.13 0.69 -2.76; Ta -2.94 1.66 -1.12"}, "host_atoms_displaced_over_1_Å_at_the_start": {"N": 9}, "rise_in_the_cell's_pressure_on_insertion_GPa": 3.05, "estimated_change_at_a_relaxed_volume_eV": {"solution_energy": -0.19, "barrier": -0.16}, "at_the_top": {"neighbours": {"N": {"count": 3, "shortest_Å": 2.0, "mean_Å": 2.17}, "Ta": {"count": 8, "shortest_Å": 2.5, "mean_Å": 2.99}}, "charge_e": 0.05, "volume_Å³": 16.2, "moment_μB": 0.0}, "moving_most_across_the_top": "the guest", "at_the_end": {"neighbours": {"N": {"count": 2, "shortest_Å": 2.3, "mean_Å": 2.42}, "Ta": {"count": 8, "shortest_Å": 2.7, "mean_Å": 2.94}}, "charge_e": -0.28, "volume_Å³": 16.8, "moment_μB": 0.0}, "jump_Å": 4.5, "neighbours_left_behind": 9, "other_atoms_that_moved_over_1_Å": ["N 1.9", "N 1.1"], "band": [[0.0, 0.0], [0.1, 0.62], [0.1, 0.48], [0.2, -0.02], [0.3, 0.65], [1.4, 3.49], [2.6, 5.19], [3.5, 5.64], [4.6, 4.03], [4.5, 2.02], [4.5, 2.13]], "band's_warnings": ["neb_end_point"], "other_bands'_tops_eV": ["5.90 (unfinished)", "7.06 (unfinished)"], "proposed_paths_that_gave_no_band": 1, "moved_with_spin": false, "rise_in_the_cell's_pressure_from_start_to_top_GPa": 1.2}}, {"cell": 2, "solution_energy_eV": {"r²SCAN": 1.57, "PBEsol": 1.21, "RPBE": 1.7}, "barrier_eV": {"r²SCAN": 3.39, "PBEsol": 3.35, "RPBE": 3.08}, "top_over_the_element_eV": {"r²SCAN": 4.96, "PBEsol": 4.56, "RPBE": 4.78}, "end_over_start_eV": {"r²SCAN": 2.68, "PBEsol": 2.79, "RPBE": 2.45}, "log10_of_the_hop's_rate_per_s": {"100 °C": {"r²SCAN": -32.9, "PBEsol": -32.3, "RPBE": -28.7, "spread": 4.2}, "400 °C": {"r²SCAN": -12.2, "PBEsol": -11.9, "RPBE": -9.9, "spread": 2.3}}, "in_r²SCAN": {"start's_distance_from_the_void_Å": 1.4, "at_the_start": {"neighbours": {"N": {"count": 2, "shortest_Å": 2.17, "mean_Å": 2.32}, "Ta": {"count": 7, "shortest_Å": 2.69, "mean_Å": 3.01}}, "charge_e": -0.14, "volume_Å³": 19.7, "moment_μB": 0.0}, "host_atoms_displaced_over_1_Å_at_the_start": {"N": 1}, "rise_in_the_cell's_pressure_on_insertion_GPa": 1.86, "estimated_change_at_a_relaxed_volume_eV": {"solution_energy": -0.07, "barrier": -0.15}, "at_the_top": {"neighbours": {"N": {"count": 2, "shortest_Å": 2.29, "mean_Å": 2.31}, "Ta": {"count": 7, "shortest_Å": 2.57, "mean_Å": 2.9}}, "charge_e": -0.5, "volume_Å³": 20.4, "moment_μB": 0.0}, "moving_most_across_the_top": "Ta, 2.9 Å from the guest", "at_the_end": {"neighbours": {"N": {"count": 2, "shortest_Å": 2.26, "mean_Å": 2.34}, "Ta": {"count": 7, "shortest_Å": 2.59, "mean_Å": 2.9}}, "charge_e": -0.52, "volume_Å³": 20.8, "moment_μB": 0.0}, "jump_Å": 2.02, "neighbours_left_behind": 5, "other_atoms_that_moved_over_1_Å": ["Ta 1.3", "Ta 1.2", "N 1.1"], "band": [[0.0, 0.0], [0.4, 0.06], [0.3, 0.51], [0.3, 0.88], [0.3, 0.94], [0.5, 1.29], [1.2, 1.36], [1.4, 1.77], [1.6, 2.35], [1.8, 3.23], [2.0, 2.54]], "other_bands'_tops_eV": ["4.48", "4.30 (unfinished)", "8.53 (unfinished)"], "moved_with_spin": false, "rise_in_the_cell's_pressure_from_start_to_top_GPa": 1.55}}, {"cell": 2, "solution_energy_eV": {"r²SCAN": 1.56, "PBEsol": 1.4, "RPBE": 1.76}, "end_over_start_eV": {"PBEsol": 1.6, "RPBE": 1.4}, "log10_of_the_hop's_rate_per_s": {"100 °C": {"r²SCAN": -19.2, "PBEsol": -16.1, "RPBE": -13.8, "spread": 5.4}, "400 °C": {"r²SCAN": -4.6, "PBEsol": -2.9, "RPBE": -1.6, "spread": 3.0}}, "in_r²SCAN": {"start's_distance_from_the_void_Å": 1.5, "at_the_start": {"neighbours": {"N": {"count": 3, "shortest_Å": 2.09, "mean_Å": 2.23}, "Ta": {"count": 8, "shortest_Å": 2.89, "mean_Å": 3.18}}, "charge_e": 0.46, "volume_Å³": 16.3, "moment_μB": 0.0, "atoms_near": "N -1.90 0.51 0.71; N 0.39 1.47 -1.63; N 0.90 -2.17 0.24; N -0.40 -1.45 -2.31; Ta 2.00 -1.52 -1.42; N -0.89 -0.59 2.75; Ta 2.35 1.35 -1.21; N 1.90 2.17 0.74; Ta -0.75 -2.88 -0.88; N 3.09 -0.38 0.03; Ta 0.25 3.09 -0.33; Ta -2.66 -1.21 1.37; Ta -0.19 -2.51 2.11; N -2.27 0.66 -2.39; Ta 0.39 0.15 -3.36; Ta -1.79 1.47 2.58"}, "host_atoms_displaced_over_1_Å_at_the_start": {"Ta": 1}, "rise_in_the_cell's_pressure_on_insertion_GPa": 1.62, "estimated_change_at_a_relaxed_volume_eV": {"solution_energy": -0.05, "barrier": -0.18}, "at_the_top": {"neighbours": {"N": {"count": 3, "shortest_Å": 2.11, "mean_Å": 2.16}, "Ta": {"count": 7, "shortest_Å": 2.68, "mean_Å": 3.07}}, "charge_e": 0.28, "volume_Å³": 16.3, "moment_μB": 0.0}, "moving_most_across_the_top": "N, 2.1 Å from the guest", "at_the_end": {"neighbours": {"N": {"count": 2, "shortest_Å": 2.2, "mean_Å": 2.23}, "Ta": {"count": 8, "shortest_Å": 2.66, "mean_Å": 3.04}}, "charge_e": -0.12, "volume_Å³": 17.8, "moment_μB": 0.0}, "jump_Å": 2.41, "neighbours_left_behind": 7, "other_atoms_that_moved_over_1_Å": ["N 1.7"], "band": [[0.0, 0.0], [0.5, 0.21], [0.9, 0.6], [1.4, 1.35], [1.7, 1.98], [2.1, 2.31], [2.2, 2.2], [2.4, 1.81], [2.4, 1.69]], "other_bands'_tops_eV": ["2.62", "3.40", "4.43 (unfinished)"], "moved_with_spin": false, "rise_in_the_cell's_pressure_from_start_to_top_GPa": 1.93}}, {"cell": 3, "solution_energy_eV": {"r²SCAN": 2.13, "PBEsol": 1.76, "RPBE": 2.26}, "barrier_eV": {"r²SCAN": 1.17, "PBEsol": 1.23, "RPBE": 0.82}, "top_over_the_element_eV": {"r²SCAN": 3.31, "PBEsol": 2.98, "RPBE": 3.08}, "end_over_start_eV": {"r²SCAN": 0.79, "PBEsol": 1.01, "RPBE": 0.49}, "log10_of_the_hop's_rate_per_s": {"100 °C": {"r²SCAN": -3.0, "PBEsol": -3.7, "RPBE": 1.9, "spread": 5.6}, "400 °C": {"r²SCAN": 4.4, "PBEsol": 4.0, "RPBE": 7.0, "spread": 3.0}}, "in_r²SCAN": {"start's_distance_from_the_void_Å": 1.1, "at_the_start": {"neighbours": {"N": {"count": 2, "shortest_Å": 2.28, "mean_Å": 2.4}, "Ta": {"count": 9, "shortest_Å": 2.69, "mean_Å": 3.03}}, "charge_e": 0.06, "volume_Å³": 16.2, "moment_μB": 0.0, "atoms_near": "N -0.79 -1.19 -1.78; N -1.65 0.96 1.65; N -1.61 1.73 -1.16; Ta 0.11 0.60 2.62; N 2.23 0.32 -1.51; N 2.06 -0.19 1.85; Ta 2.60 -1.00 0.04; Ta -0.31 -2.78 -0.18; N 0.85 2.42 1.19; Ta -1.08 2.60 0.66; Ta 0.89 -1.90 2.23; Ta -0.96 0.69 -2.85; Ta 1.24 -1.29 -2.55; N -2.11 -2.19 0.68; Ta -2.80 -1.30 -1.11; N -0.96 -1.17 3.02; Ta -2.90 -0.70 2.00"}, "host_atoms_displaced_over_1_Å_at_the_start": {"N": 1}, "rise_in_the_cell's_pressure_on_insertion_GPa": 1.36, "estimated_change_at_a_relaxed_volume_eV": {"solution_energy": -0.03, "barrier": -0.22}, "at_the_top": {"neighbours": {"N": {"count": 1, "shortest_Å": 2.17, "mean_Å": 2.17}, "Ta": {"count": 8, "shortest_Å": 2.46, "mean_Å": 2.85}}, "charge_e": -0.55, "volume_Å³": 18.3, "moment_μB": 0.0}, "moving_most_across_the_top": "the guest", "at_the_end": {"neighbours": {"N": {"count": 1, "shortest_Å": 2.12, "mean_Å": 2.12}, "Ta": {"count": 9, "shortest_Å": 2.5, "mean_Å": 2.97}}, "charge_e": -0.64, "volume_Å³": 19.1, "moment_μB": 0.0}, "jump_Å": 2.43, "neighbours_left_behind": 6, "other_atoms_that_moved_over_1_Å": ["Ta 1.3", "Ta 1.1", "N 1.0"], "band": [[0.0, 0.0], [0.0, 0.29], [0.1, 0.11], [0.1, 0.64], [0.5, 0.61], [1.2, 1.2], [1.9, 1.21], [2.3], [2.4, 1.03]], "other_bands'_tops_eV": ["1.93"], "proposed_paths_that_gave_no_band": 1, "moved_with_spin": false, "rise_in_the_cell's_pressure_from_start_to_top_GPa": 2.44}}, {"cell": 3, "took_the_site_of_a_host_atom": "N", "barrier_eV": {"PBEsol": 4.21, "RPBE": 3.84}, "end_over_start_eV": {"PBEsol": 4.1, "RPBE": 3.6}, "log10_of_the_hop's_rate_per_s": {"100 °C": {"r²SCAN": -42.9, "PBEsol": -43.9, "RPBE": -39.0, "spread": 4.9}, "400 °C": {"r²SCAN": -17.8, "PBEsol": -18.4, "RPBE": -15.6, "spread": 2.8}}, "host_settled_in_another_run_by_eV": {"r²SCAN": 0.38}, "in_r²SCAN": {"start's_distance_from_the_void_Å": 1.1, "at_the_start": {"neighbours": {"N": {"count": 2, "shortest_Å": 2.39, "mean_Å": 2.44}, "Ta": {"count": 8, "shortest_Å": 2.79, "mean_Å": 3.02}}, "charge_e": -0.23, "volume_Å³": 18.2, "moment_μB": 0.0}, "host_atoms_displaced_over_1_Å_at_the_start": {"N": 5, "Ta": 2}, "rise_in_the_cell's_pressure_on_insertion_GPa": 2.19, "estimated_change_at_a_relaxed_volume_eV": {"solution_energy": -0.11, "barrier": -0.23}, "at_the_top": {"neighbours": {"N": {"count": 1, "shortest_Å": 2.12, "mean_Å": 2.12}, "Ta": {"count": 8, "shortest_Å": 2.51, "mean_Å": 3.02}}, "charge_e": -0.23, "volume_Å³": 18.1, "moment_μB": 0.0}, "moving_most_across_the_top": "N, 2.7 Å from the guest", "at_the_end": {"neighbours": {"N": {"count": 2, "shortest_Å": 2.14, "mean_Å": 2.35}, "Ta": {"count": 8, "shortest_Å": 2.52, "mean_Å": 3.03}}, "charge_e": -0.24, "volume_Å³": 18.3, "moment_μB": 0.0}, "jump_Å": 2.86, "neighbours_left_behind": 7, "other_atoms_that_moved_over_1_Å": ["Ta 2.1", "Ta 1.3", "N 1.0"], "band": [[0.0, 0.0], [0.2, 0.43], [0.5, 1.39], [0.6, 2.74], [0.8, 3.41], [1.4, 3.52], [1.9, 3.73], [2.5, 3.82], [2.7, 4.18], [2.8, 3.87], [2.9, 3.89]], "band's_warnings": ["neb_end_point"], "other_bands'_tops_eV": ["4.28", "4.37", "7.00 (unfinished)"], "moved_with_spin": false, "rise_in_the_cell's_pressure_from_start_to_top_GPa": 1.92}}], "run_times": ["a search for paths on the learned potential PET-MAD-S 1.6 (113 atoms): 6,162 s on 16 vCPUs (AMD EPYC).", "r²SCAN relaxations and elastic bands in our DFT code, for a guest in a void, 15 runs (113 atoms): 19 to 100 s each on one H200.", "searches for saddles and their ends with a learned potential, and not DFT, 8 runs (113 atoms): 28 to 170 s each on one shared H100.", "searches for lower electronic states, and single points in r²SCAN, PBEsol and RPBE, in our DFT code, 6 runs (112 to 113 atoms): 38 to 116 s each on one H200.", "a search for paths on the learned potential PET-MAD-S 1.6, 4 runs (113 atoms): 1,276 to 3,289 s each on 4 vCPUs (AMD EPYC).", "r²SCAN relaxations and elastic bands in our DFT code, for a guest in a void, 5 runs (113 atoms): 31 to 91 s each on one H100.", "searches for lower electronic states, and single points in r²SCAN, PBEsol and RPBE, in our DFT code, 4 runs (112 to 113 atoms): 44 to 140 s each on one H100.", "r²SCAN relaxation of an element's crystal in our DFT code (1 atoms): 8 s on 8 vCPUs (AMD EPYC).", "PBEsol relaxation of an element's crystal in our DFT code (1 atoms): 6 s on 8 vCPUs (AMD EPYC).", "RPBE relaxation of an element's crystal in our DFT code (1 atoms): 7 s on 8 vCPUs (AMD EPYC)."]}